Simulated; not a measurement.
{"material": "amorphous C₈₂Si₁₈ at 2.842 g/cm³", "family": "covalent amorphous films", "design": {"base": "C", "second": "Si", "second_percent": 18, "third": null, "third_percent": 0, "fourth": null, "fourth_percent": 0, "packing": 95}, "nominal_atomic_percent": {"C": 82.0, "Si": 18.0}, "method": "One cell of this glass, which learned potentials quenched from the melt and DFT then relaxed. One cell's values scatter about the glass's. Springs hindered gas molecules from forming while it was hot, and where there is Si they also hinder any O from bonding to C or H. The density is an input. So fast a quench leaves far more dangling bonds than a real film has, and the composition may really crystallise or unmix. VASP then calculated the cells in r²SCAN+rVV10 at one k-point, without spin. A cell counts as relaxed if no force is over 0.15 eV/Å. A learned potential proposes how the ions follow a strain or a field, and directions in which it slides are pinned. That can leave one cell's modulus a fifth too high. The moduli are Voigt's averages, an upper bound. Neighbours are counted within 0.4 Å of the sum of their covalent radii but not across four-membered rings, and their means are over the atoms other than hydrogen. The mean bond length averages each kind of bond's median, and leaves out bonds to hydrogen. The formation energy is from the elements' crystals and molecules, whose runs had their own cutoff and k-meshes, with no correction. The electrons' responses are plain r²SCAN's. The spectrum is of independent electrons on a finer mesh, with the empty bands raised by HSE06's shift. The index is at 633 nm, from ε∞ in a finite field, with that spectrum's dispersion. A defect's absorption can pull a cell's index below √ε∞.", "check_against_measurements": {"summary": "Against measurements on deposited films, at their measured densities, this method's mean error, and its root-mean-square error in a change, were: Young's modulus 15% high and 31% (9 cases, and 4 with no value); index 31% high and 76% (10 cases, and 7 with no value); dielectric constant κ 4% low and 23% (13 cases, and 1 with no value). Over amorphous materials of all sorts, they were 1% high and 2% for 50 bond lengths, and 1% high and 13% for 53 coordination numbers. The index did no better than predicting no change. No formation energy or thermal conductivity was compared.", "properties": {"Young's modulus": {"bar": "missed, with an error in a change of 31%, against a bar of 22% and 143% for predicting no change", "least_change_taken_as_resolved": "37%"}, "dielectric constant κ": {"bar": "missed, with an error in a change of 23%, against a bar of 15% and 40% for predicting no change", "least_change_taken_as_resolved": "27%"}, "mean bond length": {"bar": "missed, with an error in a change of 2.7% among films, against a bar of 2% and 22% for predicting no change", "least_change_taken_as_resolved": "4%"}, "mean coordination number": {"bar": "missed, with an error in a change of 13% (15% among films), against a bar of 10% and 69% for predicting no change", "least_change_taken_as_resolved": "17%"}}, "failed": {"refractive index": "an error in a change of 76%, against a bar of 3.5% and 18% for predicting no change"}}, "atoms_in_the_cell": {"C": 82, "Si": 18}, "density_g_per_cm3": 2.842, "youngs_modulus_gpa": 315.747, "mean_coordination": 3.5, "mean_bond_length_angstrom": 1.63, "formation_energy_ev_per_atom": 0.529, "pressure_gpa": 10.93, "bulk_modulus_gpa": 220.894, "shear_modulus_gpa": 125.121, "hse06_gap_between_levels_at_gamma_ev": 0.295, "failures": ["It gave no response to a field. The electrons didn't reach self-consistency."], "structure_from_the_learned_potential": {"cubic_cell_side_angstrom": 9.549, "positions_angstrom": {"C": [[2.271, 6.172, 8.215], [7.112, 1.005, 8.767], [4.854, 8.988, 0.833], [4.49, 8.006, 9.497], [4.108, 5.943, 6.712], [9.327, 9.191, 7.555], [7.836, 8.703, 1.098], [1.763, 5.558, 0.942], [9.44, 3.081, 1.119], [3.406, 6.582, 5.705], [1.515, 7.73, 5.015], [1.147, 8.877, 8.501], [0.238, 0.611, 6.426], [6.959, 2.426, 2.55], [7.728, 7.596, 6.593], [6.145, 5.193, 5.423], [1.645, 0.442, 6.508], [6.02, 1.416, 1.98], [9.372, 2.164, 4.067], [7.078, 2.429, 8.436], [7.541, 7.331, 0.833], [2.631, 0.848, 5.571], [3.742, 7.291, 4.543], [2.484, 7.987, 3.901], [3.008, 3.092, 7.975], [4.55, 6.686, 0.353], [2.685, 1.609, 2.63], [8.688, 4.828, 3.345], [4.909, 6.425, 1.671], [7.941, 4.815, 7.326], [5.743, 8.373, 7.499], [3.557, 5.795, 7.986], [9.163, 7.848, 6.665], [1.901, 4.716, 3.301], [1.477, 6.541, 7.168], [7.123, 7.941, 7.986], [5.365, 4.699, 3.255], [5.679, 0.886, 4.293], [2.142, 9.322, 7.636], [8.945, 0.561, 2.695], [5.033, 5.068, 1.975], [5.056, 3.769, 6.57], [7.154, 0.919, 4.364], [0.107, 8.064, 5.185], [1.842, 8.339, 1.444], [7.837, 9.549, 5.078], [7.974, 1.657, 3.397], [7.158, 8.634, 5.798], [8.367, 8.839, 2.365], [4.915, 6.959, 3.93], [4.529, 8.465, 8.106], [9.293, 9.51, 5.063], [3.846, 0.26, 6.126], [3.554, 9.168, 7.382], [8.131, 0.21, 0.147], [1.885, 5.923, 2.294], [5.906, 8.928, 6.224], [3.935, 3.081, 6.875], [8.002, 5.261, 2.218], [1.771, 6.56, 9.505], [1.311, 3.63, 6.313], [6.111, 3.617, 5.544], [5.031, 8.796, 2.206], [5.492, 5.66, 4.224], [1.699, 3.518, 7.816], [2.078, 7.377, 2.502], [9.039, 5.724, 4.488], [8.424, 7.566, 2.979], [7.967, 9.32, 8.283], [1.469, 7.931, 0.126], [6.56, 3.547, 9.33], [7.879, 6.625, 2.001], [0.333, 0.687, 3.878], [5.036, 7.466, 2.615], [4.471, 5.536, 9.069], [5.371, 5.28, 6.717], [5.084, 0.236, 5.518], [2.004, 6.707, 5.862], [7.303, 6.804, 9.058], [5.481, 0.484, 2.856], [8.982, 7.164, 4.169], [0.213, 6.829, 7.454]], "Si": [[2.811, 2.715, 5.512], [3.522, 2.146, 9.475], [2.193, 0.385, 3.834], [1.218, 5.103, 5.069], [0.37, 3.525, 2.907], [5.504, 1.021, 0.239], [9.441, 2.433, 5.924], [7.772, 5.849, 5.897], [8.882, 5.711, 8.575], [5.686, 2.958, 3.862], [7.641, 3.67, 1.311], [4.751, 3.997, 0.531], [6.363, 5.254, 8.365], [2.146, 0.709, 1.157], [3.211, 3.193, 3.336], [0.832, 4.191, 9.491], [9.49, 1.232, 0.997], [7.531, 3.146, 6.822]]}}, "structure_relaxed_by_dft": {"cubic_cell_side_angstrom": 9.549, "positions_angstrom": {"C": [[2.266, 6.155, 8.209], [7.104, 1.0, 8.751], [4.846, 9.0, 0.818], [4.474, 8.017, 9.484], [4.116, 5.967, 6.715], [9.325, 9.186, 7.569], [7.853, 8.676, 1.098], [1.762, 5.56, 0.937], [9.448, 3.065, 1.122], [3.442, 6.64, 5.723], [1.505, 7.678, 4.964], [1.134, 8.908, 8.529], [0.228, 0.627, 6.451], [6.937, 2.434, 2.543], [7.74, 7.598, 6.6], [6.171, 5.216, 5.431], [1.64, 0.479, 6.546], [6.035, 1.41, 1.956], [9.373, 2.162, 4.068], [7.01, 2.405, 8.419], [7.546, 7.31, 0.84], [2.614, 0.845, 5.593], [3.783, 7.307, 4.549], [2.507, 7.949, 3.89], [2.985, 3.097, 7.979], [4.533, 6.706, 0.346], [2.727, 1.514, 2.662], [8.697, 4.837, 3.367], [4.889, 6.456, 1.658], [7.927, 4.751, 7.33], [5.736, 8.35, 7.489], [3.559, 5.789, 7.98], [9.174, 7.863, 6.685], [1.942, 4.685, 3.288], [1.481, 6.525, 7.159], [7.125, 7.92, 7.983], [5.515, 4.792, 3.229], [5.676, 0.871, 4.286], [2.146, 9.339, 7.654], [8.923, 0.558, 2.708], [5.044, 5.109, 1.98], [5.014, 3.817, 6.53], [7.138, 0.903, 4.359], [0.111, 8.073, 5.193], [1.832, 8.323, 1.455], [7.84, 0.007, 5.099], [7.952, 1.669, 3.401], [7.162, 8.622, 5.796], [8.347, 8.831, 2.389], [4.972, 7.007, 3.932], [4.524, 8.468, 8.1], [9.301, 9.522, 5.081], [3.837, 0.27, 6.127], [3.555, 9.18, 7.385], [8.133, 0.173, 0.165], [1.915, 5.905, 2.287], [5.889, 8.902, 6.206], [3.917, 3.089, 6.885], [8.016, 5.256, 2.239], [1.77, 6.565, 9.494], [1.294, 3.615, 6.312], [6.082, 3.637, 5.521], [5.011, 8.815, 2.197], [5.599, 5.74, 4.211], [1.651, 3.487, 7.825], [2.111, 7.354, 2.502], [9.088, 5.739, 4.485], [8.39, 7.572, 3.006], [7.959, 9.317, 8.297], [1.456, 7.929, 0.14], [6.547, 3.541, 9.345], [7.86, 6.623, 2.015], [0.316, 0.686, 3.892], [5.029, 7.494, 2.604], [4.487, 5.543, 9.05], [5.361, 5.28, 6.693], [5.071, 0.219, 5.5], [2.03, 6.742, 5.871], [7.33, 6.782, 9.045], [5.468, 0.506, 2.839], [8.985, 7.176, 4.186], [0.204, 6.793, 7.435]], "Si": [[2.794, 2.721, 5.517], [3.526, 2.178, 9.486], [2.17, 0.336, 3.864], [1.261, 5.098, 5.041], [0.364, 3.527, 2.906], [5.509, 1.03, 0.236], [9.418, 2.459, 5.93], [7.819, 5.824, 5.916], [8.86, 5.687, 8.545], [5.615, 3.036, 3.819], [7.65, 3.655, 1.31], [4.736, 4.018, 0.546], [6.349, 5.247, 8.38], [2.192, 0.691, 1.182], [3.235, 3.143, 3.307], [0.818, 4.175, 9.483], [9.491, 1.214, 1.01], [7.464, 3.116, 6.77]]}}, "run_times": ["melt and quenches on learned NEPs in LAMMPS, and an anneal on PET-MAD-S 1.6, 6 runs (100 atoms): 5,479 to 6,831 s each on 4 vCPUs (AMD EPYC).", "r²SCAN+rVV10 relaxation in VASP, 3 runs (100 atoms): 264 to 340 s each on 16 vCPUs (AMD EPYC, Intel Xeon).", "a step, with no result, 2 runs: 1,531 to 3,329 s each on 16 vCPUs (AMD EPYC, Intel Xeon).", "r²SCAN+rVV10 elastic constants in VASP, 3 runs (100 atoms): 440 to 724 s each on 16 vCPUs (AMD EPYC, Intel Xeon).", "HSE06 levels in VASP, 2 runs (100 atoms): 44 to 75 s each on 16 vCPUs (Intel Xeon).", "r²SCAN optical spectrum in VASP, 2 runs (100 atoms): 287 to 314 s each on 16 vCPUs (AMD EPYC)."]}